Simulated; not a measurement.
{"formula": "CaMoO4", "space_group": "I4_1/a", "property": "Seebeck coefficient against doping and temperature", "of": {"carriers": "electrons"}, "method": {"name": "Boltzmann equation at a constant relaxation time, on HSE06's bands with spin–orbit coupling, as our own script fitted them to its levels and r²SCAN's", "program": "The DFT code and BoltzTraP2 26.3.1", "known_error": "In our only tests with gaps over 1 eV in r²SCAN, on three oxides and TiCoSb, whose gaps reach 2.2 eV, it fell short of all 14 measured coefficients, typically by a third."}, "notes": ["BoltzTraP2 interpolated the bands from 77 k-points that symmetry leaves distinct, and misses further points near the edges by about 2 meV.", "Each mass is that of one parabolic band with as many electrons and the same conductivity or Seebeck coefficient.", "The values without an axis are for grains of all orientations side by side.", "While one sign of carrier conducts, the coefficient depends on how the relaxation time changes with energy, and not on its length. The second set of values has scattering in proportion to the density of states, which in doped crystals missed measurements by more, nearly always falling short, and sometimes had the wrong sign.", "Doping only moves the Fermi level in the static crystal's bands, which is crude at 10²¹ per cm³. Phonon drag and polarons are left out, and whether the crystal can be so doped or so heated isn't calculated.", "The remaining notes are on the crystal's structure and ground state.", "In a wide-gap oxide of Ti, V, Nb, Ta, Mo or W, the gap in r²SCAN is typically 0 to 15% below the measured edge of absorption, by our tests."], "caution": "Some of these results are doubtful; see the notes after them.", "values": {"net_doping_per_cm3": [1e+18, 1e+19, 1e+20, 1e+21], "seebeck_coefficient_microvolt_per_K": {"300 K": [-623, -425, -233, -79], "600 K": [-713, -515, -319, -138], "900 K": [-767, -569, -371, -182]}, "seebeck_coefficient_with_scattering_by_density_of_states_microvolt_per_K": {"300 K": [-568, -371, -182, -36], "600 K": [-654, -455, -259, -77], "900 K": [-706, -507, -310, -118]}, "seebeck_coefficient_by_axis_microvolt_per_K": {"a": {"300 K": [-620, -423, -230, -76], "600 K": [-710, -512, -316, -136], "900 K": [-765, -567, -370, -181]}, "c": {"300 K": [-634, -436, -244, -89], "600 K": [-723, -525, -328, -143], "900 K": [-773, -574, -377, -185]}}, "conductivity_over_relaxation_time_1e18_per_ohm_m_s": {"300 K": [0.01, 0.1, 0.99, 8.5], "600 K": [0.0081, 0.081, 0.8, 6.7], "900 K": [0.0059, 0.059, 0.58, 5.0]}, "conductivity_over_relaxation_time_by_axis_1e18_per_ohm_m_s": {"a": {"300 K": [0.012, 0.12, 1.2, 9.9], "600 K": [0.0096, 0.096, 0.94, 7.8], "900 K": [0.0069, 0.069, 0.68, 5.9]}, "c": {"300 K": [0.0058, 0.058, 0.58, 5.7], "600 K": [0.0051, 0.051, 0.51, 4.5], "900 K": [0.0039, 0.039, 0.38, 3.4]}}, "fermi_level_above_the_conduction_band_bottom_eV": {"300 K": [-0.12, -0.06, 0.0, 0.12], "600 K": [-0.31, -0.19, -0.07, 0.08], "900 K": [-0.53, -0.35, -0.17, 0.03]}, "conductivity_mass_in_electron_masses": {"300 K": [2.8, 2.8, 2.8, 3.3], "600 K": [3.5, 3.5, 3.5, 4.2], "900 K": [4.8, 4.8, 4.8, 5.6]}, "seebeck_mass_in_electron_masses": {"300 K": [2.7, 2.7, 2.7, 2.7], "600 K": [2.7, 2.7, 2.7, 2.7], "900 K": [2.8, 2.8, 2.8, 2.7]}, "highest_power_factor_over_relaxation_time_1e10_W_per_m_K2_s": {"300 K": 6.5, "600 K": 13, "900 K": 17}, "doping_at_that_power_factor_per_cm3": {"300 K": 3e+20, "600 K": 7e+20, "900 K": 1e+21}, "seebeck_coefficient_at_that_power_factor_microvolt_per_K": {"300 K": -147, "600 K": -168, "900 K": -182}, "gap_of_these_bands_eV": 4.88}, "structure": {"origin_choice": 2, "cell": {"a": 5.226, "c": 11.383}, "sites": [["Ca", "4a", 0, 0.25, 0.125], ["Mo", "4b", 0, 0.25, 0.625], ["O", "16f", 0.1506, 0.0075, 0.7097]], "relaxed_in": "r²SCAN", "starting_structure": "a measured one from the Crystallography Open Database"}, "ground_state": {"method": "r²SCAN", "program": "dft", "energy_above_hull_meV_per_atom": 0, "magnetic_order": "none"}, "notes_on_the_results": {"notes": ["The bands are r²SCAN's, corrected by a fit to HSE06's own levels at 40 k-points. Near the edges the fit misses a point that is left out of it by about 2 meV, on average.", "The bands have a gap of 4.88 eV, against a gap of 3.80 eV in r²SCAN with spin–orbit coupling.", "Within 0.3 eV of their bottom, the conduction bands have minima at Γ (one valley) and at the zone-boundary point k = (0, 0, 1) (one valley, 0.26 eV higher). Here k is in the reciprocal axes of the conventional cell. Valleys with a barrier of under 15 meV between them count as one.", "The highest power factor is sought among the dopings of 10¹⁷ to 10²¹ per cm³ that give the coefficient the carriers' own sign, and leave the Fermi level within 0.5 eV of the gap. At 900 K it is still rising at one of those limits.", "The remaining notes are on the crystal's structure and ground state.", "Learned potentials relaxed some other structures of this formula and put them higher, and DFT didn't calculate them, so one may still be lower."]}, "run_times": {"this_property": ["r²SCAN+SOC single point with band energies, 3 runs (12 atoms, 75 k-points): from 7 s (bands at 8 k-points) to 17 s (bands at 69 k-points) on 16 vCPUs (AMD EPYC), summing to 37 s.", "Gaussian-process model of a hybrid's correction to the bands, 3 runs: 1 s each on 4 vCPUs (Intel Xeon), summing to 3 s.", "HSE06+SOC single point with band energies, 2 runs (12 atoms, 32 k-points, light settings): 3.4 min (bands at 18 k-points) and 4.9 min (bands at 14 k-points) on 16 vCPUs (AMD EPYC).", "BoltzTraP2, band interpolation and Boltzmann transport (12 atoms, 11 bands, 77 irreducible k-points): 6 s on 4 vCPUs (Intel Xeon).", "BoltzTraP2, band interpolation and search for valleys (12 atoms, 11 bands, 77 irreducible k-points): 2 s on 4 vCPUs (Intel Xeon).", "Together these used 2.4 vCPU-hours."]}}